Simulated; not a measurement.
{"formula": "LaRu2P2", "space_group": "I4/mmm", "property": "optical response and colour of a metal", "method": {"name": "r²SCAN", "program": "dft", "known_error": "In our tests on 21 metals, its reflectance near 633 nm missed the measured one by 4 percentage points in the median, but by 19 to 28 in copper, TiN and AuAl₂, and in an earlier test by 38 in VN."}, "notes": ["The spectrum is that of independent particles, without local fields or spin–orbit coupling. The free electrons' damping isn't calculated, but taken as 0.1 eV. The transitions between bands are smeared by 0.1 eV, and their lifetimes, which would smooth peaks and dips, are left out.", "A reflectance is a flat surface's at normal incidence, and the colour is that of its mirror reflection in daylight. They and ε are means over polarisations. The film is free-standing and has that mean ε, and the sunlight is AM1.5G. The sphere is far smaller than the wavelength, and a value for a range is a mean over photon energy. The dip is the lowest clear local minimum from 390 to 750 nm, and its place is only rough.", "r²SCAN misplaces the f levels of La, so the transitions from or to them are unreliable.", "The lowest plasmon is taken as the first energy at which ε₁ rises through zero with an ε₂ under 2, or under 5 if that zero is sharp. The strongest peak of energy loss can lie far higher. Over 8 eV ε₁ often grazes zero, so the plasmon can be many eV wide, and another zero could have counted. Its energy hasn't been tested against measurement."], "structure": {"cell": {"a": 4.027, "c": 10.959}, "sites": [["La", "2a", 0, 0, 0], ["Ru", "4d", 0, 0.5, 0.25], ["P", "4e", 0, 0, 0.3547]], "relaxed_in": "r²SCAN", "starting_structure": "a calculated one from the Materials Project"}, "values": {"unscreened_plasma_energy_of_free_electrons_eV": 4.37, "least_unscreened_plasma_energy_over_polarisations_eV": 3.91, "polarisation_of_plasmon_and_onset": "along c", "lowest_plasmon_eV": 17.22, "interband_onset_eV": null, "reflectance_percent": {"450 nm": 47, "550 nm": 43, "633 nm": 43, "650 nm": 43}, "permittivity_at_633_nm": {"ε1": 7.0, "ε2": 14}, "dip_in_reflectance": {"wavelength_nm": 570, "reflectance_percent": 42}, "interband_ε2": {"0.5 eV": 16, "0.75 eV": 15, "1 eV": 16, "1.25 eV": 11, "1.5 eV": 13, "2 eV": 14, "3 eV": 12, "5 eV": 9.7}, "colour_CIELAB": {"L*": 72, "a*": 0, "b*": -3, "C*": 3}, "sunlight_absorbed_by_an_opaque_piece_percent": 51, "daylight_through_a_10_nm_film_percent": 30, "width_of_hyperbolic_range_eV": 0.0, "absorption_of_a_small_sphere_in_water_um2_per_um3": {"400 to 700 nm": 15, "700 to 1350 nm": 7.7}, "mean_interband_ε2_from_800_to_2500_nm": 14}, "ground_state": {"method": "r²SCAN", "program": "dft", "energy_above_hull_meV_per_atom": 0, "magnetic_order": "none"}, "notes_on_the_results": {"notes": ["The free electrons' plasma energy is 4.37 eV (3.9 across c and 5.2 along c). The plasmon is given for light polarised along c, where the crystal conducts best. That polarisation's ε₁ first rises through zero at 1.69 eV, but with an ε₂ of 9.2 that is too damped to count as a plasmon. The lowest zero that is sharp, or has little loss, is the plasmon at 17.22 eV.", "Up to 8 eV, the mean ε₂ of the transitions between bands has local peaks of 19 at 0.9 eV, 19 at 2.6 eV and 11 at 5.3 eV. For light polarised along c, the ε₂ of the transitions between bands is already over 1 at 0.3 eV, the lowest energy that is looked at, so no onset is given. A clear window, in which it stays under 1 just above the plasmon, is looked for only where the plasmon lies under 5 eV.", "At 633 nm, depending on the polarisation, it reflects 45% across c and 39% along c, a contrast of 6 points.", "The absorption of a small sphere of it in water has no strong, clear peak between 0.5 and 5 eV, but rises to 35 μm² per μm³ by 5 eV. The sphere's plasmon needs ε₁ near −3.5 and a small ε₂.", "From 0.70 eV to 1.68 eV, ε₁ is negative for one polarisation and positive for another, and that is the widest of several such stretches. But to count as hyperbolic it has to be larger in size than ε₂ in both, and no such range is 0.05 eV wide. Within that stretch it comes nearest at 1.28 eV, where ε is 10 + 13i across c and −7.8 + 10i along c."]}, "run_times": {"this_property": ["r²SCAN single point with independent-particle optics (5 atoms, 800 k-points, 49 empty bands): 7.6 min on 4 vCPUs (Intel Xeon)."]}}